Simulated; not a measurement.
{"formula": "Sr2IrCu3Ga4", "space_group": "P-4m2", "property": "orbital make-up of the electronic states", "method": {"name": "r²SCAN, with Löwdin's projections of the states", "program": "our DFT code", "known_error": "In our tests on 61 crystals, our DFT code and VASP agreed within 0.05 eV on a centre and 1 point on a share nine times in ten, but another choice of orbitals often changes a share by 10 to 60% of itself, and typically moves a centre by 0.1 eV, or by 0.3 for an early metal's d and 0.7 for a metal's p."}, "notes": ["Our DFT code projects the states on free atoms' orbitals, made orthogonal by Löwdin's method, and our own script averages over energy, so counts and shares are approximate.", "A shell's centre is the mean energy of the middle 80% of its filled states, over all its element's atoms, and its marks are the means around their 10% and 90% points. Its count includes its share of the bonds, so a formally empty shell has one too.", "Energies are from the Fermi level, and states are counted down to −12 eV, or −17 for Ga 4s and Ga 4p. A shell may have gaps between its marks, so its centre is a mean and needn't be a level. Weight in a distant band can pull a mark far out, and the centre too.", "Densities of states are of both spins, and are converged to about 5%, except beside narrow peaks and in dips. Those at the Fermi level are averaged over about 0.1 eV, so beside a steep edge they take in its tail.", "The rest of the states lies in shells that aren't named, such as most elements' outer s, or in no orbital, as between the atoms. Most metals' empty p shells aren't projected on, so their neighbours' counts and shares take in part of that weight.", "The empty d shell of Sr is projected on for the shares, and not for the counts.", "The d shell of Sr is wide enough to take in part of the neighbours' states, so its weight at the Fermi level can be too high.", "These states are calculated without spin–orbit coupling, which would split Ir 5d."], "structure": {"cell": {"a": 4.211, "c": 10.568}, "sites": [["Sr", "2g", 0, 0.5, 0.2501], ["Ir", "1a", 0, 0, 0], ["Cu", "1b", 0.5, 0.5, 0], ["Cu", "2g", 0, 0.5, 0.6302], ["Ga", "1c", 0.5, 0.5, 0.5], ["Ga", "1d", 0, 0, 0.5], ["Ga", "2g", 0, 0.5, 0.8761]], "relaxed_in": "r²SCAN", "starting_structure": "a calculated one from the Alexandria database"}, "values": {"filled_shells": {"Ir 5d": {"electrons_per_atom": 8.2, "centre_eV": -2.62, "lower_mark_eV": -4.6, "upper_mark_eV": -1.1}, "Cu 3d": {"electrons_per_atom": 9.7, "centre_eV": -3.23, "lower_mark_eV": -3.9, "upper_mark_eV": -2.5}, "Ga 4s": {"electrons_per_atom": 1.4, "centre_eV": -6.35, "lower_mark_eV": -8.7, "upper_mark_eV": -1.7}, "Ga 4p": {"electrons_per_atom": 2.5, "centre_eV": -2.65, "lower_mark_eV": -6.0, "upper_mark_eV": -0.4}}, "states_at_the_fermi_level_per_eV_per_atom": 0.47, "mean_states_per_eV_per_atom_in_ranges_from_the_fermi_level": {"−1.5 to 0 eV": 0.45, "−0.3 to 0 eV": 0.45, "0 to 0.3 eV": 0.46, "0 to 1.5 eV": 0.41}, "shares_at_the_fermi_level_percent": {"Ga 4p": 44, "Sr 4d": 19, "Ir 5d": 15, "Cu 3d": 8, "Ga 4s": 4, "the rest": 10}, "states_at_the_fermi_level_per_eV_per_atom_of_its_element": {"Sr 4d": 0.45, "Ir 5d": 0.7, "Cu 3d": 0.13, "Ga 4s": 0.05, "Ga 4p": 0.51}}, "ground_state": {"method": "r²SCAN", "program": "our DFT code", "energy_above_hull_meV_per_atom": 53, "magnetic_order": "none"}, "notes_on_the_results": {"notes": ["Within 1.5 eV of the Fermi level the density of states, per eV and atom and averaged over about 0.1 eV, is highest (0.58) at −0.50 eV. Within 1.5 eV of the Fermi level it is lowest (0.33) at the upper end of that range."]}, "run_times": {"this_property": ["Our DFT code, r²SCAN single point with density of states, 2 runs (10 atoms, 324 k-points, 1,792-point k-mesh for the density of states): 38 to 44 s each on 16 vCPUs (AMD EPYC).", "Of these, the runs added for the analysis of the shells (methods run: r²SCAN) used 12 vCPU-minutes.", "Of these, the runs added for the analysis of the Fermi level (methods run: r²SCAN) used 10 vCPU-minutes.", "A calculation may also rest on runs that weren't added for it."]}}